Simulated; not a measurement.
{"formula": "NaMgSb", "space_group": "P4/nmm", "property": "large polarons", "method": {"name": "r²SCAN+rVV10, by Fröhlich's model and Feynman's solution of it, from the band masses, the Born charges and the vibrations at Γ, with the response to a field in r²SCAN", "program": "dft", "known_error": "In our tests on six simple semiconductors and halides, the electrons' coupling lay within 20% of the value that follows from measurements in five (listed by Devreese, arXiv:cond-mat/0004497) and was half of it in CuCl (whose measured phonon we took from memory), and holes, edges of d or f bands and compounds of Pb, Bi or Po weren't tested."}, "notes": ["Spin–orbit coupling is left out. Where an edge is made of the levels of Sb, other than s levels, it can change that carrier's mass severalfold, and the other values change with the mass.", "Masses are in electron masses, at the polar phonons' energy from each band edge, and α is the Fröhlich coupling. The model leaves out short-range forces, which can trap a carrier whatever its α.", "Here k is in the reciprocal vectors of the cell that is given.", "The remaining notes are on the crystal's structure and ground state.", "The gap in r²SCAN+rVV10 is typically 20 to 30% too narrow, by our tests.", "With spin–orbit coupling a gap in r²SCAN+rVV10 is usually too narrow, so it needn't be nearer the real one than the gap without."], "caution": "Some of these results are doubtful; see the notes after them.", "values": {"electron_frohlich_coupling": 1.02, "electron_polaron_binding_meV": 22, "electron_polaron_mass_m_e": 0.49, "hole_frohlich_coupling": 1.3, "hole_polaron_binding_meV": 29, "hole_polaron_mass_m_e": 0.64, "mean_longitudinal_polar_phonon_meV": 22}, "structure": {"origin_choice": 2, "cell": {"a": 4.624, "c": 7.598}, "sites": [["Na", "2c", 0.25, 0.25, 0.3586], ["Mg", "2a", 0.75, 0.25, 0], ["Sb", "2c", 0.25, 0.25, 0.7736]], "relaxed_in": "r²SCAN+rVV10", "starting_structure": "a measured one from the Crystallography Open Database"}, "ground_state": {"method": "r²SCAN+rVV10", "program": "dft", "energy_above_hull_meV_per_atom": 0, "magnetic_order": "none"}, "notes_on_the_results": {"notes": ["ε∞ is 7.66 and ε₀ is 14.8, and 1/ε∞ − 1/ε₀, as a mean over directions, is 0.0621. The longitudinal polar modes that screen most lie between 13 and 30 meV.", "Electrons, at a point near k = (0.44, 0.44, 0): the conductivity mass is 0.41, and α uses ⟨√m⟩² = 0.42. Summed over the polar modes, α is 1.02, and with a mean phonon of 22 meV the length √(ħ/2mω) is 20.6 Å. The polaron is bound by 22.3 meV, and its mass is 0.49. Another valley at a point near k = (0, 0, 0.11), 0.13 eV further from the gap, is left out.", "Holes, at a point near k = (0.17, 0, 0): the conductivity mass is 0.43, and α uses ⟨√m⟩² = 0.68. Summed over the polar modes, α is 1.30, and with a mean phonon of 22 meV the length √(ħ/2mω) is 16.1 Å. The polaron is bound by 28.6 meV, and its mass is 0.64. With the band's anisotropy, the coupling is taken to add to the polaron's mass as α = 2.07 would in a round band. By direction and band, the masses run from about 0.16 to 2.9 or more, so one mass stands for them only roughly.", "With so narrow a calculated gap, ε∞ and a light band's mass can be far off, and the polarons' values with them."]}, "run_times": {"this_property": ["r²SCAN+rVV10 finite-difference Γ-point phonons with their ground state (6 atoms, 96 k-points): 17 s on 16 vCPUs (Intel Xeon).", "r²SCAN DFPT permittivity and Born charges with their ground state (6 atoms, 96 k-points, 486-point k-mesh for the density and further k-points of its own for the field's response): 71 s on 4 vCPUs (AMD EPYC).", "r²SCAN+rVV10 single point with band energies, 5 runs (6 atoms, 75 k-points): from 4 s (bands at 1 k-point) to 8 s (bands at 99 k-points) on 4 vCPUs (Intel Xeon), summing to 31 s.", "Together these used 11 vCPU-minutes."]}}